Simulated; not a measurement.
{"film": "amorphous Ga–Zn oxide (Ga:Zn = 5:1)", "defect": "one added H", "method": "Plane-wave PAW DFT in VASP 6.6.1, with the potentials In_d, Ga_d_GW, Zn, O and H, at 450 eV, in a periodic amorphous cell of about 72 metal atoms, made self-consistent at the one k-point (¼, ¼, ¼). Each run begins with a rough one in PBEsol, which in a charged cell gives a BRMIX warning, as it starts from neutral atoms. Every run is a single point at a structure that r²SCAN relaxed in our DFT code, in a cell that a learned potential had quenched. A defect's structure is a minimum from a search about one site. It needn't be the lowest there, nor its charge the stable one. The cell has one defect for about 100 O, and a uniform background cancels any charge. Its O are matched to the perfect film's by the least movement, which also names any vacant site, and a distance from the defect is from the nearest of that site and its H. r²SCAN and LAK are meta-GGAs, and HSE06 is a screened hybrid. A shift is a core electron's binding energy, as XPS sees it, less its element's mean in the perfect cell. An initial-state shift has no hole, and is that of the depth of r²SCAN's 1s level, for the metals too. A shift with the hole comes from the cost in total energy of taking an electron from one atom's O 1s, In 3d, Ga 2p or Zn 2p shell and out of the cell, while the valence electrons relax, without spin, and the atoms and the other core electrons are held. That cost less the 1s level's depth is set against its mean over eight O, or two atoms of that metal, drawn at random from the perfect cell, and the difference is added to the initial-state shift. A defect's cell is aligned with the perfect one on the levels of the half of the atoms that lie furthest from the defect. The atoms described are any hydroxyl's O, the nearest metal to any H on metal and, where electrons are trapped, the nearby metal or pair of metals whose spheres gain most s electrons in r²SCAN. Beside an H, those must also match the metals that hold the electrons in our DFT code. If that leaves no O or no metal, the most changed one is added, which is that within 4 Å whose 1s level the defect moves most, up or down. In, Ga and Zn count as bonded to O within 2.65, 2.35 and 2.5 Å, and to H within 2.45, 2.2 and 2.25, and H to O within 1.3.", "film's_making": "The film is modelled by 8 cubic, periodic and stoichiometric cells of 174 atoms, with no surface and no hydrogen of their own. A learned potential cooled each from a melt, at 10 K/ps from 1,900 to 700 K, at no pressure. r²SCAN relaxed the cells to zero pressure, though a cube keeps a shear stress of about 1 GPa, and aged them: it put a vacancy (neutral, and +2) or a proton at each O, or a hydride beside each metal atom, relaxed, undid that and relaxed again, and kept any form that was over 0.04 eV lower with no O–O or metal–metal bond. A wider search can still find lower ones. A sputtered or ALD film isn't made so, and its structure may differ.", "known_errors": "An initial-state shift can have the wrong sign beside a defect: in our first 450 or so defects, r²SCAN's hole added 0.4 to 1.0 eV at a hydroxyl, and took 0.3 to 1.0 eV from a metal with trapped electrons, 0.2 ± 0.1 from a hydride's metal and 0.1 ± 0.2 from an O beside a vacancy. Beside a charged defect that was alone, with no free carriers, the shifts would be roughly 0.2 eV higher for each positive charge and lower for each negative one, which can be 100% of them, and that isn't added. The few drawn atoms leave the zero of the shifts with a hole unsure by about 0.04 eV, or 8% of a shift of 0.5 eV. In five defects' cells, a cutoff of 600 eV or four k-points moved r²SCAN's shifts by at most 0.01 eV, or 2% of their mean size. Between gases, such shifts were within about 5% of those of PySCF with all electrons, though each metal had only two or three gases. No larger cell was tried, and no second code has repeated a film.", "lab_check": "Against hydroxyls' measured O 1s shifts in eight crystalline hydroxides and oxyhydroxides, r²SCAN's were 14% (0.16 eV) off on average, mostly too small, which passes our bar of 25%. LAK's and HSE06's were 12% off. In amorphous InGaZnO₄, ZnGa₂O₄ and ZnAl₂O₄, seven separations of O 1s from a metal's line, less the same in that metal's own oxide, were 92% (0.23 eV) off in r²SCAN, which misses that bar, though the sources themselves scatter by 0.1 to 0.3 eV. The shifts of metal–metal bonds in GaSe and InSe had the right sign and were 33% too small, but are too few for a test. No shift at a vacancy or a hydride was checked.", "series": "XPS shifts: added H atoms in amorphous Ga–Zn oxide (Ga:Zn = 5:1)", "cell": {"name": "cell 7, site 171", "atoms_with_no_defect": "Ga60 Zn12 O102", "side_Å": 12.86, "film's_density_g/cm³": 5.2}, "charge": "+1", "hydrogen_is": "a hydroxyl", "atoms_within_4_Å_of_the_defect_or_described_below,_by_their_numbers_in_this_cell,_xyz_in_Å": "H 174: 0.00 0.00 0.00; O 148: 0.70 -0.68 0.17; O 158: -1.49 0.90 0.56; Ga 52: 0.79 -0.84 2.05; Ga 7: 0.63 -2.18 -1.00; Ga 34: -2.33 -0.48 1.37; O 145: -1.00 -1.43 2.31; O 109: 0.77 2.31 -1.75; O 97: 2.15 1.90 0.93; O 123: -1.10 -2.39 -1.56; O 92: -0.53 0.06 -3.07; Ga 5: 1.00 2.98 -0.06; O 171: 0.74 0.73 3.01; Ga 4: -2.25 2.56 0.40; O 102: 1.65 -1.90 -2.48; O 165: -3.10 -0.34 -1.81; Zn 64: -0.77 2.04 -2.95; Ga 1: -1.80 -1.35 -2.94; O 115: -0.77 3.65 0.01; O 169: 1.10 -3.60 0.03; Ga 54: 1.16 -0.49 -3.55; O 95: 1.72 -2.30 2.61; O 86: -3.39 -1.84 0.57; Ga 26: 3.69 1.45 -0.13; O 156: 3.91 -0.32 0.60", "about_this_form": ["The film doesn't go back once this defect is undone, so its changes include a lasting rearrangement."], "atoms": [{"line": "O 1s of atom 148", "is": "a hydroxyl's O", "neighbours_(and_how_many_O_each_metal_has)": "Ga at 1.89 Å (4 O), Ga at 1.90 Å (4 O); H at 0.991 Å", "from_the_defect_Å": 0.99, "in_the_perfect_film": "Ga at 1.85 Å (4 O), Ga at 1.86 Å (4 O), Ga at 2.04 Å (5 O)", "moved_from_there_Å": 0.23, "initial-state_shift_in_r²SCAN_eV": 1.26, "of_which_the_change_from_the_perfect_film_eV": 1.06, "shift_with_the_hole_eV": {"r²SCAN": 1.87, "LAK": 1.99, "HSE06": 1.93}}, {"line": "Ga 2p of atom 52", "is": "the most changed metal within 4 Å", "neighbours": "O at 1.82, 1.84, 1.89 and 1.90 Å; nearest metal Ga at 3.06 Å", "from_the_defect_Å": 2.35, "in_the_perfect_film": "O at 1.82, 1.85, 1.86 and 1.92 Å; nearest metal Ga at 3.11 Å", "moved_from_there_Å": 0.05, "initial-state_shift_in_r²SCAN_eV": 0.48, "of_which_the_change_from_the_perfect_film_eV": 0.26, "shift_with_the_hole_eV": {"r²SCAN": 0.59, "LAK": 0.56, "HSE06": 0.62}}], "other_atoms_within_4_Å": {"columns": "the atom (and its neighbours), its distance from the defect in Å, its initial-state shift in r²SCAN, and the change in that from the perfect film, in eV", "rows": ["O 158 (Ga2, was Ga3) 1.83 -0.16 -0.45", "Ga 7 (4 O) 2.48 0.15 0.21", "Ga 34 (4 O) 2.74 0.37 -0.14", "O 145 (Ga3) 2.90 0.64 -0.02", "O 109 (Ga2Zn) 3.00 -0.15 0.07", "O 97 (Ga3) 3.01 0.44 0.25", "O 123 (Ga2Zn) 3.06 0.26 -0.01", "O 92 (Ga2Zn, was Ga3Zn) 3.12 -0.11 -0.01", "Ga 5 (4 O, was 5 O) 3.14 0.35 0.06", "O 171 (Ga2Zn) 3.18 0.29 0.03", "Ga 4 (4 O) 3.44 -0.05 -0.08", "O 102 (Ga3) 3.53 0.07 0.11", "O 165 (Ga3) 3.60 0.29 -0.04", "Zn 64 (5 O) 3.67 0.03 0.09", "Ga 1 (5 O) 3.70 0.12 0.00", "O 115 (Ga3) 3.73 0.46 0.81", "O 169 (Ga2Zn) 3.76 0.14 0.13", "Ga 54 (4 O) 3.77 -0.10 -0.07", "O 95 (Ga2Zn) 3.88 0.13 0.09", "O 86 (Ga3Zn) 3.90 0.92 0.06", "Ga 26 (5 O) 3.96 0.05 -0.13", "O 156 (Ga3) 3.97 0.02 0.02"]}, "initial-state_shifts_in_r²SCAN_of_the_cell's_101_O_other_than_a_hydroxyl's": {"mean_change_from_the_perfect_film_of_the_14_within_4_Å_eV": 0.07, "greatest_eV": {"here": 0.92, "at_the_same_sites_in_the_perfect_film": 0.88}, "number_over_+0.8_eV": {"here": 4, "at_the_same_sites_in_the_perfect_film": 3}}, "rough_addition_to_the_shifts_beside_the_defect_if_it_were_alone,_with_no_background_or_free_carriers,_as_a_point_charge_in_the_film's_calculated_static_permittivity_eV": 0.24, "mean_seconds_for_one_hole_on_16_vCPUs,_with_the_last_two_starting_from_r²SCAN's_orbitals": {"the start in PBEsol": 267, "r²SCAN": 289, "LAK": 276, "HSE06": 2782}, "run_times": ["r²SCAN ground state, with core levels and field gradients, in VASP, 2 runs (174 to 175 atoms): 575 to 826 s each on 16 vCPUs (AMD EPYC).", "single points with a core hole in r²SCAN, then LAK, then HSE06, in VASP, 2 runs (175 atoms): 3,342 to 3,891 s each on 16 vCPUs (Intel Xeon).", "LAK ground state, with core levels and field gradients, in VASP (175 atoms): 904 s on 16 vCPUs (AMD EPYC).", "HSE06 ground state, with core levels and field gradients, in VASP (175 atoms): 3,449 s on 16 vCPUs (AMD EPYC)."]}